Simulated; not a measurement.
{"material": "amorphous SiO₂/largely crystalline HfO₂ with an oxide layer of 50% Sm and 50% V", "family": "dipole layers between amorphous silica and largely crystalline hafnia", "design": {"dopant": "Sm", "codopant": "V", "share": 50}, "added_cations_1e14_per_cm2": {"Sm": 3.63, "V": 3.63}, "method": "Learned potentials made this structure. NEP89 quenched the two films, and PET-MAD relaxed them, and then, with every mass set to 25 u, melted the middle of the stack at 5000 K, held it at 3200 K for 4.5 ps, cooled it to 1400 K in 9 ps and then to 100 K, and relaxed it. r²SCAN in our DFT code at 500 eV (PAW, Γ point, dipole correction) then relaxed it for up to 12 steps, towards 0.12 eV/Å. Atoms tagged 0 stayed where the potentials put them, and those tagged 2 moved as one body. The undoped stacks' and crystalline oxides' values were calculated beforehand in our DFT code, with the same PAW files. A threshold shift is the vacuum step of a blank, which is the same stack with a layer of HfO₂, less this stack's. The learned potential is poor for open 4f shells, so it melted Y in place of Sm, and only the DFT relaxation tells the two apart. There Sm is trivalent, with its 4f electrons held in the core, so their levels are left out of the gap.", "check_against_measurements": "This method missed its check: for six elements, differences between mean shifts were 0.32 V off, where 0.25 was allowed and predicting no change gives 0.44. That supports a large change's direction, and not its size. The other quantities are unchecked. No measured shift was compared for Sm. No measured shift was compared for V.", "limits": "There is no silicon channel, gate metal or fixed charge, and the layer was put at the interface by hand. The potentials have no explicit long-range electrostatics. PET-MAD's energies favour large dipoles more than r²SCAN's do, so it probably exaggerates differences between layers. The slab's free faces can set its gap. The melt's height is fixed by an assumed volume for each oxide, which the added thickness mostly repeats.", "note": "This is one small glass. Its step scatters from glass to glass by 0.6 to 1.2 V, depending on the layer, so only the mean of many is a prediction. A state's shares are as our DFT code divides it among the atoms, and another division would give other shares.", "caution": "Some of these results are doubtful; see the notes after them.", "zero_of_the_shifts": "The blank only adds HfO₂ to HfO₂, which should shift nothing, yet its vacuum step lies 0.26 ± 0.05 V from that of the stack with no layer, for an unknown cause. So the zero of these shifts is unsure by about that much, and those from the blank were mostly more negative than the measured ones. This layer's mean shift is negative from the blank and positive from the stack with no layer, so the calculation doesn't show which way it moves a threshold.", "threshold_shift_of_all_cells_V": {"mean": -0.241, "standard_error": 0.066, "cells": 127, "mean_from_the_stack_with_no_layer": 0.026}, "r2SCAN": {"vacuum_step_hafnia_less_silica_eV": -1.982, "slab_gap_eV": 2.002, "highest_filled_state_shares": {"O": 0.96, "Si": 0.03, "Hf": 0.0, "V": 0.01, "Sm": 0.01}, "lowest_empty_state_shares": {"O": 0.25, "Si": 0.0, "Hf": 0.03, "V": 0.72, "Sm": 0.0}, "threshold_shift_V": 0.559, "largest_force_left_eV_per_angstrom": 0.109, "dopants": {"Sm": {"effective_coordination_number": 5.74, "oxygen_bond_angstrom": 2.337, "share_of_its_oxygens_on_Si": 0.45, "share_of_its_oxygens_on_Hf": 0.45}, "V": {"effective_coordination_number": 4.06, "oxygen_bond_angstrom": 1.729, "share_of_its_oxygens_on_Si": 0.41, "share_of_its_oxygens_on_Hf": 0.29}}, "Si_O_Si_bridges": 38, "oxygens_on_one_Si": 20, "O_O_bonds": 0}, "structure_from_the_learned_potentials": {"cell_angstrom": [10.5, 10.5, 30.0], "elements": "O O Si O O O O O O Si Si O Si Si Si O O O Si O O O Si O O O Si Si O O Si O O O Si O Si O O Si O O O O O Si O Si O Si Si O O Si Si Si O O O O O Si O O O O Si Si O O O O Hf Hf O Hf O O Hf O Hf O O Hf Hf O Hf O Hf O O O O O O Hf O O O O O Hf O Hf O O Hf Hf O O Hf O O O O O O O O O Hf O O O O Hf O O Hf Hf Hf O O Hf O Hf Hf O O O O O Hf O V V O O O O O Sm V Sm O O O Sm O Sm V O O O O O O O", "tags": "100001000111110101000100000111101001000111011101100111001001000100101010111212121111222121222211111122111121212122212122121122121111222222221122111111111111111111111111", "positions_angstrom": [[7.757, 3.877, 11.333], [2.27, 1.735, 8.585], [4.449, 5.534, 6.387], [8.019, 7.15, 5.395], [8.524, 3.012, 6.619], [9.942, 5.284, 10.681], [5.318, 6.712, 5.646], [0.569, 9.319, 8.835], [6.514, 10.289, 7.885], [2.882, 0.797, 9.775], [9.065, 6.317, 13.843], [5.94, 8.513, 9.95], [0.511, 9.468, 19.632], [1.337, 2.724, 11.444], [6.81, 8.898, 8.702], [7.823, 9.84, 18.341], [5.598, 1.404, 6.022], [8.358, 9.053, 9.354], [6.651, 0.181, 6.287], [6.735, 7.722, 7.592], [9.37, 0.597, 8.038], [2.686, 7.799, 13.668], [8.494, 4.187, 7.732], [1.124, 5.967, 8.51], [9.398, 8.479, 7.086], [2.342, 7.92, 7.364], [1.857, 1.486, 6.997], [9.269, 4.222, 11.732], [4.314, 1.097, 10.45], [0.196, 6.671, 13.77], [4.398, 9.55, 16.427], [7.057, 4.287, 8.432], [5.71, 2.439, 12.126], [2.818, 5.676, 6.293], [5.484, 4.293, 8.777], [5.35, 4.408, 10.383], [4.62, 2.615, 6.52], [8.17, 0.663, 5.85], [8.886, 5.684, 7.316], [5.589, 4.559, 14.565], [8.686, 0.89, 13.646], [5.957, 4.892, 12.995], [1.88, 10.378, 6.765], [5.229, 5.747, 15.614], [10.237, 2.897, 11.865], [0.324, 4.688, 9.407], [4.791, 5.529, 7.982], [3.125, 2.572, 14.07], [5.27, 7.651, 13.095], [1.972, 9.331, 7.998], [1.638, 6.504, 7.044], [8.69, 9.243, 15.341], [6.979, 3.919, 15.212], [6.16, 3.904, 11.713], [9.27, 1.555, 6.715], [6.573, 7.714, 5.973], [8.341, 7.164, 12.74], [0.367, 1.914, 6.438], [4.869, 4.063, 5.787], [4.964, 10.097, 19.496], [4.868, 2.918, 8.121], [9.285, 6.987, 6.433], [3.149, 9.836, 8.99], [9.182, 4.702, 13.334], [9.59, 3.572, 8.76], [6.321, 9.27, 5.5], [4.097, 8.65, 13.414], [9.541, 9.507, 8.342], [1.767, 1.228, 10.95], [3.066, 2.214, 6.2], [1.464, 3.797, 10.179], [0.346, 6.641, 6.042], [4.929, 1.663, 20.231], [8.236, 3.233, 20.54], [0.595, 10.028, 18.118], [3.113, 0.68, 23.068], [5.645, 1.869, 18.295], [8.363, 9.772, 22.589], [1.427, 6.498, 20.098], [6.612, 7.367, 24.603], [3.869, 9.082, 20.731], [4.871, 5.123, 18.405], [10.117, 2.716, 20.911], [6.062, 8.514, 18.56], [10.112, 5.928, 23.079], [3.109, 4.554, 24.553], [8.366, 3.263, 24.176], [3.577, 3.23, 20.342], [4.864, 8.515, 24.173], [1.164, 4.532, 19.55], [1.364, 7.044, 22.787], [4.861, 1.798, 22.783], [4.863, 7.046, 22.785], [3.111, 9.804, 24.536], [10.275, 0.023, 20.658], [8.24, 10.172, 20.341], [6.301, 10.464, 12.383], [8.288, 4.669, 19.242], [1.887, 8.684, 20.136], [4.316, 9.385, 14.855], [10.111, 7.366, 24.602], [3.113, 5.927, 23.079], [7.285, 8.419, 20.36], [3.791, 6.04, 17.052], [9.978, 6.152, 17.805], [8.122, 1.608, 19.217], [6.612, 5.93, 23.076], [1.553, 1.014, 16.863], [10.117, 2.113, 24.596], [3.168, 0.676, 20.938], [8.363, 8.518, 24.174], [9.856, 8.287, 19.507], [8.368, 4.522, 22.596], [1.367, 1.798, 22.777], [1.358, 9.769, 22.589], [6.647, 0.7, 21.05], [6.615, 9.81, 24.545], [3.115, 5.951, 20.99], [4.868, 9.77, 22.59], [10.118, 4.556, 24.554], [8.341, 6.643, 20.027], [3.113, 2.11, 24.603], [6.161, 3.269, 20.588], [7.68, 1.652, 16.464], [4.858, 4.52, 22.597], [4.862, 3.263, 24.178], [3.197, 10.456, 16.993], [6.613, 4.556, 24.547], [0.79, 4.678, 17.51], [4.889, 4.965, 20.367], [1.507, 2.77, 20.335], [2.126, 6.532, 18.282], [8.361, 7.047, 22.785], [10.115, 0.678, 23.07], [6.613, 2.116, 24.599], [1.363, 8.513, 24.174], [6.613, 0.681, 23.071], [3.115, 7.364, 24.605], [10.112, 9.808, 24.544], [8.364, 1.798, 22.783], [7.511, 7.104, 18.1], [10.069, 6.134, 20.967], [1.366, 3.262, 24.175], [1.363, 4.518, 22.594], [1.081, 8.056, 14.196], [7.019, 0.992, 17.781], [4.765, 7.594, 19.838], [0.945, 8.282, 15.834], [0.339, 9.469, 13.476], [2.316, 4.925, 16.327], [10.345, 0.905, 15.661], [6.793, 8.37, 11.871], [9.62, 10.33, 14.501], [8.85, 2.803, 14.821], [9.74, 3.816, 16.5], [3.963, 1.284, 13.577], [2.197, 3.094, 12.788], [9.528, 8.18, 17.143], [6.666, 5.87, 20.965], [7.909, 5.14, 16.986], [4.88, 0.793, 12.133], [5.867, 10.041, 16.992], [4.456, 8.053, 17.162], [2.208, 2.129, 15.334], [3.852, 9.709, 12.228], [8.65, 6.433, 15.392], [4.245, 3.647, 14.518], [1.412, 2.325, 18.35]]}, "structure_after_r2SCAN": {"cell_angstrom": [10.5, 10.5, 30.0], "elements": "O O Si O O O O O O Si Si O Si Si Si O O O Si O O O Si O O O Si Si O O Si O O O Si O Si O O Si O O O O O Si O Si O Si Si O O Si Si Si O O O O O Si O O O O Si Si O O O O Hf Hf O Hf O O Hf O Hf O O Hf Hf O Hf O Hf O O O O O O Hf O O O O O Hf O Hf O O Hf Hf O O Hf O O O O O O O O O Hf O O O O Hf O O Hf Hf Hf O O Hf O Hf Hf O O O O O Hf O V V O O O O O Sm V Sm O O O Sm O Sm V O O O O O O O", "tags": "100001000111110101000100000111101001000111011101100111001001000100101010111212121111222121222211111122111121212122212122121122121111222222221122111111111111111111111111", "positions_angstrom": [[7.71, 3.861, 11.247], [2.27, 1.735, 8.585], [4.449, 5.534, 6.387], [8.019, 7.15, 5.395], [8.524, 3.012, 6.619], [9.924, 5.313, 10.603], [5.318, 6.712, 5.646], [0.569, 9.319, 8.835], [6.514, 10.289, 7.885], [2.891, 0.798, 9.767], [9.146, 6.294, 13.666], [5.955, 8.579, 9.976], [0.386, 9.461, 19.364], [1.288, 2.731, 11.354], [6.81, 8.898, 8.702], [7.704, 9.808, 18.01], [5.598, 1.404, 6.022], [8.363, 9.057, 9.361], [6.651, 0.181, 6.287], [6.735, 7.722, 7.592], [9.37, 0.597, 8.038], [2.816, 7.641, 13.322], [8.494, 4.187, 7.732], [1.124, 5.967, 8.51], [9.398, 8.479, 7.086], [2.342, 7.92, 7.364], [1.857, 1.486, 6.997], [9.226, 4.228, 11.595], [4.311, 1.208, 10.407], [0.294, 6.556, 13.596], [4.264, 9.564, 16.166], [7.057, 4.287, 8.432], [5.627, 2.55, 12.14], [2.818, 5.676, 6.293], [5.484, 4.293, 8.777], [5.287, 4.457, 10.35], [4.62, 2.615, 6.52], [8.17, 0.663, 5.85], [8.886, 5.684, 7.316], [5.549, 4.567, 14.367], [8.838, 0.685, 13.103], [5.908, 5.035, 12.848], [1.88, 10.378, 6.765], [5.361, 5.727, 15.488], [10.172, 2.885, 11.742], [0.323, 4.702, 9.359], [4.791, 5.529, 7.982], [3.006, 2.686, 13.978], [5.45, 7.86, 13.002], [1.972, 9.331, 7.998], [1.638, 6.504, 7.044], [8.716, 9.139, 14.8], [6.885, 3.772, 14.902], [6.12, 3.97, 11.644], [9.27, 1.555, 6.715], [6.573, 7.714, 5.973], [8.477, 7.133, 12.53], [0.367, 1.914, 6.438], [4.869, 4.063, 5.787], [4.844, 10.064, 19.165], [4.868, 2.918, 8.121], [9.285, 6.987, 6.433], [3.149, 9.836, 8.99], [9.162, 4.689, 13.191], [9.59, 3.572, 8.76], [6.321, 9.27, 5.5], [4.124, 8.681, 13.172], [9.541, 9.507, 8.342], [1.75, 1.228, 10.931], [3.066, 2.214, 6.2], [1.454, 3.804, 10.116], [0.346, 6.641, 6.042], [4.817, 1.616, 19.886], [8.123, 3.193, 20.2], [0.47, 9.963, 17.826], [2.992, 0.629, 22.716], [5.57, 1.858, 17.961], [8.241, 9.721, 22.237], [1.312, 6.429, 19.751], [6.49, 7.316, 24.25], [3.741, 9.037, 20.379], [4.774, 5.046, 18.081], [9.996, 2.749, 20.636], [5.952, 8.489, 18.234], [9.991, 5.877, 22.727], [2.987, 4.503, 24.201], [8.245, 3.212, 23.823], [3.461, 3.173, 20.011], [4.743, 8.464, 23.821], [1.097, 4.475, 19.205], [1.243, 6.993, 22.435], [4.74, 1.747, 22.43], [4.742, 6.995, 22.432], [2.989, 9.753, 24.184], [10.196, 0.086, 20.351], [8.15, 10.123, 20.009], [6.188, 10.637, 12.567], [8.175, 4.65, 18.935], [1.737, 8.634, 19.82], [4.047, 9.444, 14.611], [9.99, 7.315, 24.25], [2.992, 5.876, 22.727], [7.124, 8.402, 20.037], [3.703, 6.034, 16.762], [10.018, 6.181, 17.66], [8.043, 1.563, 18.897], [6.491, 5.879, 22.724], [1.436, 0.959, 16.611], [9.995, 2.062, 24.244], [3.044, 0.62, 20.595], [8.242, 8.467, 23.822], [9.633, 8.386, 19.303], [8.246, 4.471, 22.244], [1.246, 1.747, 22.425], [1.237, 9.718, 22.237], [6.529, 0.649, 20.699], [6.494, 9.759, 24.193], [3.004, 5.908, 20.656], [4.747, 9.72, 22.238], [9.996, 4.505, 24.201], [8.209, 6.635, 19.726], [2.992, 2.059, 24.25], [6.043, 3.216, 20.261], [7.639, 1.55, 16.145], [4.737, 4.469, 22.244], [4.741, 3.212, 23.825], [3.11, 10.479, 16.81], [6.492, 4.506, 24.195], [0.689, 4.648, 17.176], [4.762, 4.892, 20.034], [1.377, 2.721, 20.049], [2.157, 6.534, 18.013], [8.24, 6.996, 22.433], [9.993, 0.628, 22.717], [6.491, 2.065, 24.246], [1.242, 8.462, 23.821], [6.491, 0.63, 22.718], [2.994, 7.313, 24.253], [9.991, 9.757, 24.192], [8.243, 1.746, 22.43], [7.414, 7.096, 17.801], [9.95, 6.118, 20.631], [1.244, 3.211, 23.823], [1.242, 4.467, 22.242], [1.22, 7.955, 13.874], [6.929, 0.945, 17.465], [4.634, 7.567, 19.481], [1.032, 8.327, 15.483], [0.48, 9.304, 13.044], [2.2, 5.013, 15.981], [10.352, 0.771, 15.261], [7.071, 8.664, 11.838], [9.748, 10.182, 14.034], [8.822, 2.658, 14.46], [9.654, 3.785, 16.202], [3.811, 1.358, 13.525], [2.085, 3.18, 12.704], [9.449, 8.18, 16.801], [6.53, 5.834, 20.622], [7.653, 5.069, 16.686], [4.792, 0.896, 12.131], [5.76, 10.025, 16.663], [4.343, 8.045, 16.836], [2.092, 2.27, 15.246], [3.809, 9.789, 12.042], [8.704, 6.436, 15.204], [4.139, 3.77, 14.356], [1.248, 2.226, 18.099]]}, "notes_on_the_results": {"known_limit": "Where our DFT code holds a lanthanide's 4f shell in the core, it uses pslibrary's PAW files with an added f projector. That projector was set by agreement with VASP, so a repeat in VASP isn't wholly independent. "}, "run_times": ["melt and quench of 2 cells with the learned potential PET-MAD, 64 runs (168 atoms): 2,203 to 5,305 s each on 4 vCPUs (AMD EPYC, Intel Xeon).", "r²SCAN relaxation in our DFT code, 128 runs (168 atoms): 153 to 782 s each on 16 vCPUs (AMD EPYC, Intel Xeon).", "HSE06 single point in our DFT code, 4 runs (168 atoms): 536 to 917 s each on 16 vCPUs (AMD EPYC)."]}